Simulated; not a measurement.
{"material": "amorphous SiO₂/largely crystalline HfO₂ with an oxide layer of 75% W and 25% Ce", "family": "dipole layers between amorphous silica and largely crystalline hafnia", "design": {"dopant": "W", "codopant": "Ce", "share": 25}, "added_cations_1e14_per_cm2": {"Ce": 1.81, "W": 5.44}, "method": "Learned potentials made this structure. NEP89 quenched the two films, and PET-MAD relaxed them, and then, with every mass set to 25 u, melted the middle of the stack at 5000 K, held it at 3200 K for 4.5 ps, cooled it to 1400 K in 9 ps and then to 100 K, and relaxed it. r²SCAN at 500 eV (PAW, Γ point, dipole correction) then relaxed it for up to 12 steps, towards 0.12 eV/Å. Atoms tagged 0 stayed where the potentials put them, and those tagged 2 moved as one body. The undoped stacks' and crystalline oxides' values were calculated beforehand in the DFT code, with the same PAW files. A threshold shift is the vacuum step of a blank, which is the same stack with a layer of HfO₂, less this stack's.", "check_against_measurements": "This method missed its check: for six elements, differences between mean shifts were 0.32 V off, where 0.25 was allowed and predicting no change gives 0.44. That supports a large change's direction, and not its size. The other quantities are unchecked. No measured shift was compared for Ce. No measured shift was compared for W.", "limits": "There is no silicon channel, gate metal or fixed charge, and the layer was put at the interface by hand. The potentials have no explicit long-range electrostatics. PET-MAD's energies favour large dipoles more than r²SCAN's do, so it probably exaggerates differences between layers. The slab's free faces can set its gap. The melt's height is fixed by an assumed volume for each oxide, which the added thickness mostly repeats.", "note": "This is one small glass. Its step scatters from glass to glass by 0.6 to 1.2 V, depending on the layer, so only the mean of many is a prediction. A state's shares are as the DFT code divides it among the atoms, and another division would give other shares.", "zero_of_the_shifts": "The blank only adds HfO₂ to HfO₂, which should shift nothing, yet its vacuum step lies 0.26 ± 0.05 V from that of the stack with no layer, for an unknown cause. So the zero of these shifts is unsure by about that much, and those from the blank were mostly more negative than the measured ones.", "threshold_shift_of_all_cells_V": {"mean": -0.38, "standard_error": 0.066, "cells": 123, "mean_from_the_stack_with_no_layer": -0.108}, "r2SCAN": {"vacuum_step_hafnia_less_silica_eV": 0.267, "slab_gap_eV": 0.488, "highest_filled_state_shares": {"Si": 0.0, "O": 0.95, "Hf": 0.05, "W": 0.0, "Ce": 0.0}, "lowest_empty_state_shares": {"Si": 0.0, "O": 0.04, "Hf": 0.0, "W": 0.0, "Ce": 0.96}, "threshold_shift_V": -0.888, "largest_force_left_eV_per_angstrom": 0.105, "dopants": {"Ce": {"effective_coordination_number": 4.43, "oxygen_bond_angstrom": 2.168, "share_of_its_oxygens_on_Si": 0.33, "share_of_its_oxygens_on_Hf": 0.0}, "W": {"effective_coordination_number": 4.5, "oxygen_bond_angstrom": 1.83, "share_of_its_oxygens_on_Si": 0.22, "share_of_its_oxygens_on_Hf": 0.41}}, "Si_O_Si_bridges": 44, "oxygens_on_one_Si": 8, "O_O_bonds": 0}, "structure_from_the_learned_potentials": {"cell_angstrom": [10.5, 10.5, 31.0], "elements": "Si O O Si Si O O O O Si O O O Si O Si O Si O O O O Si O Si Si Si Si O O Si O O O Si Si Si Si O O O O Si O O O Si O O O O O O O O Si O O O O O O O O O Si O Si O Si O Si O O O Hf O O Hf O Hf Hf Hf O O Hf Hf O Hf O O O Hf O Hf O O O O O Hf Hf O O Hf O Hf O O O O O O Hf Hf O O Hf O O O O O Hf O Hf O O O Hf O Hf O O O Hf Hf O O Hf O O O O O O O W O O O W O W O O Ce O Ce O W O O O W O O O O O O O O W", "tags": "011110101110101011011100011100110011010010000101001111111101111000100001212211212121211222211211112122212211112111122122121122222212211212112121111111111111111111111111111111", "positions_angstrom": [[6.169, 8.598, 8.694], [2.716, 9.333, 10.035], [9.846, 3.225, 9.782], [1.32, 8.825, 10.681], [9.042, 5.068, 13.449], [3.147, 6.063, 6.935], [1.112, 9.855, 11.978], [7.966, 6.501, 6.191], [5.22, 8.464, 10.079], [7.413, 6.966, 11.965], [0.212, 4.833, 16.074], [3.481, 0.656, 8.354], [6.774, 5.667, 11.229], [1.668, 5.991, 7.625], [7.723, 2.561, 16.261], [1.436, 3.488, 6.326], [4.984, 7.86, 17.866], [1.934, 2.638, 13.102], [7.749, 8.847, 8.885], [3.044, 5.171, 10.935], [4.873, 0.615, 10.398], [1.63, 7.427, 11.464], [9.06, 3.06, 6.671], [9.16, 4.525, 7.316], [2.323, 1.757, 8.542], [10.226, 3.829, 11.205], [5.9, 4.516, 11.954], [1.772, 6.069, 10.611], [2.502, 4.258, 5.313], [5.231, 5.897, 5.535], [9.008, 8.013, 9.513], [8.936, 4.189, 12.08], [0.892, 1.212, 9.064], [1.892, 6.64, 9.105], [4.204, 9.628, 10.695], [1.109, 5.081, 14.764], [6.396, 6.218, 6.679], [2.361, 10.071, 13.081], [6.425, 4.864, 7.616], [9.197, 1.808, 7.705], [8.234, 6.435, 13.259], [5.918, 7.503, 7.534], [6.14, 3.351, 7.039], [2.119, 2.193, 6.99], [5.834, 2.175, 8.108], [2.907, 2.916, 9.522], [3.899, 4.96, 5.962], [3.803, 9.754, 12.321], [10.445, 3.09, 5.731], [4.702, 3.563, 6.29], [2.152, 9.058, 14.291], [0.603, 2.748, 12.123], [0.475, 5.184, 10.82], [0.109, 5.38, 13.537], [4.921, 5.289, 13.036], [3.552, 3.643, 10.799], [5.148, 3.756, 10.731], [9.164, 0.828, 10.362], [7.493, 2.953, 6.156], [6.626, 3.372, 12.825], [8.527, 7.621, 10.996], [10.469, 8.763, 9.767], [1.917, 3.717, 14.31], [9.209, 6.753, 8.523], [0.376, 6.528, 6.704], [5.028, 0.92, 8.773], [10.233, 7.905, 16.869], [9.854, 1.72, 9.187], [5.696, 10.062, 8.273], [9.309, 6.097, 7.074], [1.32, 4.409, 7.686], [2.768, 7.783, 15.101], [7.35, 10.058, 23.87], [10.381, 6.151, 19.724], [2.097, 2.323, 25.635], [5.601, 3.694, 24.16], [7.203, 5.781, 20.441], [7.479, 3.245, 19.988], [3.852, 6.278, 25.263], [1.936, 8.769, 21.956], [2.1, 3.693, 24.162], [9.09, 4.621, 20.332], [9.1, 8.944, 24.162], [5.75, 8.483, 21.965], [5.603, 5.133, 25.686], [9.163, 10.063, 20.232], [0.347, 7.23, 21.534], [7.349, 7.532, 23.678], [0.352, 6.28, 25.263], [0.347, 7.532, 23.678], [9.1, 7.574, 25.636], [9.212, 6.106, 21.921], [1.949, 9.844, 20.126], [5.602, 10.383, 25.685], [3.941, 6.137, 18.247], [0.094, 3.372, 20.059], [5.66, 3.426, 22.039], [9.006, 3.442, 22.073], [2.097, 7.573, 25.638], [0.362, 0.615, 19.973], [2.099, 8.944, 24.164], [7.352, 6.279, 25.262], [3.845, 7.532, 23.679], [2.084, 5.55, 17.979], [0.35, 1.03, 25.26], [0.35, 10.057, 23.872], [0.471, 2.124, 21.447], [4.281, 2.972, 19.848], [4.046, 9.33, 20.476], [7.29, 8.66, 20.038], [0.346, 2.281, 23.676], [2.72, 8.124, 16.695], [2.007, 6.204, 21.8], [7.43, 2.066, 21.592], [7.561, 7.308, 21.602], [9.1, 10.382, 25.686], [3.844, 2.281, 23.677], [5.741, 4.339, 19.966], [0.352, 4.808, 23.873], [2.101, 10.382, 25.686], [2.115, 3.355, 22.075], [5.598, 2.324, 25.631], [2.555, 7.689, 19.453], [3.515, 7.352, 21.454], [2.103, 5.131, 25.687], [3.851, 1.03, 25.261], [9.098, 2.324, 25.632], [3.851, 4.808, 23.872], [5.598, 7.574, 25.634], [9.101, 3.695, 24.16], [7.33, 0.566, 20.124], [7.351, 1.031, 25.259], [3.85, 10.057, 23.872], [9.168, 0.944, 21.74], [4.466, 6.008, 20.319], [5.6, 8.945, 24.162], [3.767, 2.321, 21.574], [7.346, 2.284, 23.675], [5.505, 0.752, 21.647], [0.946, 7.044, 18.349], [9.102, 5.133, 25.686], [9.121, 8.71, 21.921], [7.351, 4.81, 23.87], [5.41, 4.867, 18.14], [2.365, 0.928, 21.311], [2.696, 10.265, 18.238], [0.231, 8.619, 19.853], [5.842, 9.858, 20.466], [7.916, 9.773, 13.123], [4.583, 10.006, 15.935], [9.135, 10.245, 18.06], [4.146, 9.43, 17.526], [5.84, 3.987, 15.145], [9.274, 9.404, 16.504], [7.602, 9.061, 15.989], [8.609, 1.946, 13.758], [6.139, 9.041, 14.295], [8.836, 4.544, 18.109], [9.393, 0.394, 12.539], [4.255, 7.559, 14.474], [9.274, 3.687, 16.643], [5.396, 10.286, 18.653], [10.253, 2.369, 17.054], [6.526, 6.732, 15.279], [5.201, 5.677, 14.883], [3.984, 5.628, 16.15], [6.116, 1.092, 14.448], [3.211, 2.858, 12.16], [1.922, 6.448, 14.834], [8.523, 4.303, 14.772], [6.256, 7.921, 12.523], [2.065, 1.089, 13.592], [9.99, 10.291, 15.169], [7.055, 2.559, 14.516]]}, "structure_after_r2SCAN": {"cell_angstrom": [10.5, 10.5, 31.0], "elements": "Si O O Si Si O O O O Si O O O Si O Si O Si O O O O Si O Si Si Si Si O O Si O O O Si Si Si Si O O O O Si O O O Si O O O O O O O O Si O O O O O O O O O Si O Si O Si O Si O O O Hf O O Hf O Hf Hf Hf O O Hf Hf O Hf O O O Hf O Hf O O O O O Hf Hf O O Hf O Hf O O O O O O Hf Hf O O Hf O O O O O Hf O Hf O O O Hf O Hf O O O Hf Hf O O Hf O O O O O O O W O O O W O W O O Ce O Ce O W O O O W O O O O O O O O W", "tags": "011110101110101011011100011100110011010010000101001111111101111000100001212211212121211222211211112122212211112111122122121122222212211212112121111111111111111111111111111111", "positions_angstrom": [[6.169, 8.598, 8.694], [2.724, 9.309, 10.033], [9.83, 3.21, 9.798], [1.343, 8.786, 10.703], [9.126, 5.05, 13.476], [3.147, 6.063, 6.935], [1.151, 9.791, 12.015], [7.966, 6.501, 6.191], [5.233, 8.453, 10.078], [7.447, 6.905, 11.995], [0.316, 4.774, 16.067], [3.481, 0.656, 8.354], [6.827, 5.589, 11.276], [1.668, 5.991, 7.625], [7.887, 2.439, 16.24], [1.436, 3.488, 6.326], [5.116, 7.685, 17.869], [1.978, 2.576, 13.079], [7.749, 8.847, 8.885], [3.142, 5.179, 10.895], [4.879, 0.602, 10.392], [1.658, 7.385, 11.47], [9.06, 3.06, 6.671], [9.16, 4.525, 7.316], [2.323, 1.757, 8.542], [10.27, 3.785, 11.221], [5.96, 4.419, 11.985], [1.832, 6.039, 10.608], [2.502, 4.258, 5.313], [5.231, 5.897, 5.535], [9.005, 8.007, 9.523], [9.004, 4.184, 12.103], [0.892, 1.212, 9.064], [1.892, 6.64, 9.105], [4.213, 9.61, 10.696], [1.202, 5.038, 14.756], [6.396, 6.218, 6.679], [2.414, 10.011, 13.107], [6.425, 4.864, 7.616], [9.197, 1.808, 7.705], [8.311, 6.418, 13.278], [5.918, 7.503, 7.534], [6.14, 3.351, 7.039], [2.119, 2.193, 6.99], [5.834, 2.175, 8.108], [2.933, 2.929, 9.492], [3.899, 4.96, 5.962], [3.829, 9.72, 12.308], [10.445, 3.09, 5.731], [4.702, 3.563, 6.29], [2.278, 8.989, 14.313], [0.639, 2.678, 12.106], [0.575, 5.103, 10.82], [0.189, 5.384, 13.548], [4.984, 5.165, 13.083], [3.603, 3.632, 10.779], [5.201, 3.698, 10.736], [9.167, 0.79, 10.327], [7.493, 2.953, 6.156], [6.705, 3.26, 12.815], [8.52, 7.574, 10.988], [10.472, 8.74, 9.812], [1.965, 3.661, 14.272], [9.209, 6.753, 8.523], [0.376, 6.528, 6.704], [5.028, 0.92, 8.773], [10.385, 7.776, 16.879], [9.854, 1.72, 9.187], [5.696, 10.062, 8.273], [9.309, 6.097, 7.074], [1.32, 4.409, 7.686], [2.885, 7.715, 15.148], [7.585, 9.866, 23.918], [10.568, 5.999, 19.75], [2.331, 2.131, 25.684], [5.835, 3.502, 24.208], [7.409, 5.612, 20.507], [7.702, 3.075, 20.023], [4.087, 6.086, 25.311], [2.176, 8.585, 21.993], [2.335, 3.501, 24.211], [9.306, 4.452, 20.387], [9.334, 8.752, 24.211], [5.978, 8.314, 22.007], [5.837, 4.941, 25.735], [9.396, 9.91, 20.3], [0.576, 7.052, 21.582], [7.583, 7.34, 23.727], [0.587, 6.088, 25.311], [0.582, 7.34, 23.727], [9.334, 7.382, 25.684], [9.444, 5.927, 21.974], [2.178, 9.68, 20.185], [5.836, 10.191, 25.734], [4.089, 5.967, 18.346], [0.308, 3.212, 20.095], [5.896, 3.243, 22.072], [9.228, 3.265, 22.111], [2.332, 7.381, 25.686], [0.597, 0.451, 20.039], [2.334, 8.752, 24.212], [7.586, 6.087, 25.31], [4.079, 7.34, 23.728], [2.232, 5.415, 17.995], [0.585, 0.838, 25.309], [0.585, 9.865, 23.921], [0.704, 1.97, 21.492], [4.508, 2.793, 19.876], [4.282, 9.116, 20.461], [7.518, 8.487, 20.084], [0.581, 2.089, 23.725], [2.84, 8.032, 16.73], [2.232, 6.025, 21.845], [7.65, 1.904, 21.639], [7.8, 7.133, 21.656], [9.335, 10.19, 25.734], [4.078, 2.089, 23.725], [5.958, 4.163, 19.978], [0.586, 4.616, 23.921], [2.335, 10.19, 25.735], [2.346, 3.178, 22.115], [5.832, 2.132, 25.68], [2.753, 7.499, 19.489], [3.739, 7.172, 21.526], [2.338, 4.939, 25.736], [4.085, 0.838, 25.309], [9.332, 2.132, 25.68], [4.085, 4.616, 23.921], [5.832, 7.382, 25.682], [9.335, 3.503, 24.209], [7.552, 0.387, 20.185], [7.586, 0.839, 25.307], [4.084, 9.865, 23.921], [9.394, 0.778, 21.792], [4.666, 5.817, 20.379], [5.834, 8.753, 24.21], [4.004, 2.158, 21.62], [7.58, 2.092, 23.724], [5.704, 0.554, 21.692], [1.118, 6.917, 18.386], [9.336, 4.941, 25.734], [9.362, 8.531, 21.961], [7.586, 4.618, 23.919], [5.594, 4.733, 18.165], [2.624, 0.752, 21.351], [2.906, 10.126, 18.294], [0.46, 8.467, 19.882], [6.067, 9.674, 20.518], [8.032, 9.646, 13.193], [4.78, 9.858, 15.983], [9.334, 10.129, 18.102], [4.353, 9.299, 17.602], [5.939, 3.844, 15.162], [9.442, 9.283, 16.554], [7.756, 8.916, 16.04], [8.722, 1.856, 13.713], [6.274, 8.884, 14.419], [9.007, 4.388, 18.133], [9.407, 0.309, 12.498], [4.375, 7.449, 14.527], [9.429, 3.582, 16.641], [5.636, 10.127, 18.676], [10.439, 2.275, 17.002], [6.628, 6.584, 15.336], [5.283, 5.548, 14.936], [4.081, 5.461, 16.192], [6.256, 0.991, 14.456], [3.232, 2.821, 12.114], [2.055, 6.375, 14.827], [8.625, 4.229, 14.768], [6.291, 7.86, 12.555], [2.119, 1.037, 13.583], [10.132, 10.178, 15.216], [7.164, 2.472, 14.527]]}, "run_times": ["melt and quench of 2 cells with the learned potential PET-MAD, 64 runs (174 atoms): 2,205 to 5,605 s each on 4 vCPUs (AMD EPYC, Intel Xeon).", "r²SCAN relaxation, 128 runs (174 atoms): 479 to 16,549 s each on 16 vCPUs (AMD EPYC, Intel Xeon).", "HSE06 single point, 4 runs (174 atoms): 662 to 1,140 s each on 16 vCPUs (AMD EPYC, Intel Xeon)."]}